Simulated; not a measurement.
{"formula": "Ba4Nb2TeO12", "space_group": "R3m", "property": "point defect", "of": {"defect": "Nb vacancy", "site": ["Nb", "3a", 0, 0, 0.2854]}, "method": {"name": "DD-RSH-CAM supercell at one k-point, with the atoms held where r²SCAN left them after a search in PBEsol, and corrected for its size", "program": "VASP 6.6.1, with our DFT code for the band gap and the permittivities, and pydefect 0.10.1 for the correction"}, "notes": ["Only the nearest neighbours are listed, so longer bonds may be left out.", "The remaining notes are on the crystal's structure and ground state.", "In a wide-gap oxide of Ti, V, Nb, Ta, Mo or W, the gap in r²SCAN is typically 0 to 15% below the measured edge of absorption, by our tests."], "caution": "Some of these results are doubtful; see the notes after them.", "structure": {"cell": {"a": 5.793, "c": 28.393}, "sites": [["Ba", "3a", 0, 0, 0], ["Ba", "3a", 0, 0, 0.1478], ["Ba", "3a", 0, 0, 0.4228], ["Ba", "3a", 0, 0, 0.576], ["Nb", "3a", 0, 0, 0.2854], ["Nb", "3a", 0, 0, 0.8642], ["Te", "3a", 0, 0, 0.7063], ["O", "9b", 0.161, 0.839, 0.7402], ["O", "9b", 0.1695, 0.8305, 0.5023], ["O", "9b", 0.1711, 0.8289, 0.9172], ["O", "9b", 0.1721, 0.8279, 0.3299]], "relaxed_in": "r²SCAN", "starting_structure": "a guess, made by putting other elements into another crystal's structure, and relaxing or resizing it with learned potentials"}, "values": {"host_band_gap_eV": 5.66, "stable_charges": null, "transition_levels": [{"charges": "+1/0", "above_valence_band_eV": null, "below_conduction_band_eV": null}, {"charges": "0/-2", "above_valence_band_eV": 2.32, "below_conduction_band_eV": 3.34}, {"charges": "-2/-5", "above_valence_band_eV": 2.6, "below_conduction_band_eV": 3.06}]}, "ground_state": {"method": "r²SCAN", "program": "our DFT code", "energy_above_hull_meV_per_atom": 1, "magnetic_order": "none"}, "notes_on_the_results": {"notes": ["Charges from +1 to −5 were calculated, in a supercell of 57 atoms whose images lie 10.0 Å apart. There, at one mean-value k-point, away from Γ, VASP relaxed 49 defect structures with PBEsol, and then, with r²SCAN, the best at each charge that the defect held. A relaxation stops, often at its first step in the second functional, once it is predicted to gain under 4 meV more in the first or 8 meV in the second, and that gain is counted. One that runs out of steps may have up to 50 meV left. The size correction (after Kumagai and Oba) uses a static permittivity of 17 to 35 by axis. Of two sites it is on the one that is lowest at a charge of −5, by 5.85 eV in PBEsol. Its other charges were started only there, and on another site its levels may differ.", "VASP then ran DD-RSH-CAM on eight of the defect's structures and on the perfect cell, with the atoms held. Those are the states that were stable in r²SCAN or might become so, and the hybrid hasn't tested any other charge. The valence-band top is the perfect cell's highest level, moved by r²SCAN's step from its k-point to the true top, and the gap of 5.7 eV is DD-RSH-CAM's by our DFT code. These values leave out spin–orbit coupling, which narrows the ground state's gap by 0.02 eV. DD-RSH-CAM's share of exact exchange falls from 100% at short range to 23% at long range, which is the inverse of the crystal's electronic permittivity, and is half way between at 0.3 Å. Where a band edge is made of d levels whose shell isn't full, DD-RSH-CAM's gap can be far too wide: by 1 to 3 eV in the monoxides from MnO to NiO (Liu et al., 2020, J. Phys.: Condens. Matter 32, 015502). In our tests it is 0.7 eV too wide in TiO₂, whose shell is empty, and in LiCoO₂, whose cobalt has no moment, it is 6.5 eV where HSE06 gives 4.2.", "A hybrid can put a charge's structures and spins in another order than r²SCAN does, and tends to favour bonds between anions. So any other one that r²SCAN had relaxed was to be repeated too, if by r²SCAN's differences of energy it would come within 0.2 eV of being stable in DD-RSH-CAM, or within 0.8 eV where it has more such bonds than r²SCAN's choice. That added one run, at a charge of −1, but that changes none of the stable states.", "The level (0/−2) lies 2.32 eV above the valence-band top and 3.34 eV below the conduction-band bottom. It takes more than one electron at once (negative U), and there the charge −1 lies 0.21 eV higher. (−2/−5) lies 2.60 eV above the valence-band top and 3.06 eV below the conduction-band bottom. It takes more than one electron at once (negative U), and there the charge −3 lies 0.50 eV higher and −4 lies 0.77 eV higher.", "At a charge of −5, its 6 nearest O (at first 1.90 to 2.14 Å away) move about 0.25 Å outwards. At a charge of −2, with one unpaired electron and 93% of the atoms' spin on two O, one O atom nearby moves 1.6 Å, and then has 1 O at 1.36 Å. At a charge of 0, with one unpaired electron and 91% of the atoms' spin on three O, one O atom nearby moves 1.6 Å, and then has 2 O at 1.36 Å. At a charge of +1, one O atom nearby moves 2.1 Å, into the empty site, and then has 1 O at 1.37 Å, while one other O atom moves 1.3 Å, and 4 atoms have between them formed 2 O–O bonds of 1.37 Å.", "At a charge of −2, DD-RSH-CAM leaves a force of 2.2 eV/Å, net of any in the perfect cell, on an atom, so that state might gain up to some tenths of an eV by relaxing.", "At a charge of −3 or above, the vacancy's holes can bond the anions around it in many ways. So further starting structures brought those anions together, or moved one towards the empty site. The most promising new structures, if any, were also relaxed in r²SCAN, and count where it finds them clearly lower. A still lower one isn't ruled out. At a charge of −5 the correction for the cell's size is 1.7 eV. It takes the charge as a point, and hasn't been tested here at so high a charge, so what rests on that state is less sure than usual.", "The study in r²SCAN has these doubts, which the hybrid hasn't tested. With the Fermi level at the valence-band top, Te on Nb's site and a distant vacancy of Te together cost 2.2 eV less, so there this vacancy may turn into such a pair.", "In the study in r²SCAN, the last hole at a charge of +1 is bound hardly more deeply, if at all, than one that traps itself in the perfect crystal, which gains 0.74 eV with its self-interaction avoided. So it may belong or pass to the host, and that charge may not be stable.", "Separate calculations, on this crystal or similar ones, suggest that, at a charge of 0 or −1, the vacancy may have a lower structure than this search found, in which an atom of another element has left its own site for the empty one. So the values that this is estimated to change most aren't given, and others may be off by some tenths of an eV. The other values and notes are for the structures that were found, which may persist behind a barrier that wasn't calculated."], "on_the_method": {"known_error": "This sort of defect wasn't checked systematically, but donors' levels deeper than 0.1 eV were 0.4 eV from measured ones on average, and anion vacancies' 0.2 eV."}}, "run_times": {"this_property": ["Our DFT code, r²SCAN DFPT permittivity and Born charges with their ground state (19 atoms, 32 k-points, further k-points of its own for the field's response): 22 s on 16 vCPUs (AMD EPYC).", "Our DFT code, RPA@r²SCAN dielectric matrix at one q-point with its ground state (19 atoms, 4 k-points, 1,147 empty bands, 150 eV screening cutoff): 20 s on 16 vCPUs (AMD EPYC).", "Our DFT code, DD-RSH-CAM single point (19 atoms, 25 k-points): 40 s on 16 vCPUs (AMD EPYC).", "Our DFT code, DD-RSH-CAM's screened stand-in single point with band energies (19 atoms, 25 k-points, bands at 3 k-points): 2.2 min on 16 vCPUs (AMD EPYC).", "Our DFT code, r²SCAN single point (19 atoms, 32 k-points): 12 s on 4 vCPUs (AMD EPYC).", "Our DFT code, HSE06 single point with band energies (19 atoms, 25 k-points, bands at 3 k-points): 44 s on 16 vCPUs (AMD EPYC).", "Our DFT code, r²SCAN single point with band energies (19 atoms, 64 k-points, bands at 4 k-points): 14 s on 4 vCPUs (AMD EPYC).", "Our DFT code, r²SCAN DFPT Γ-point phonons, permittivity and Born charges with their ground state (19 atoms, 32 k-points, further k-points of its own for the field's response): 43 s on 16 vCPUs (AMD EPYC).", "pydefect, finite-size charge corrections, 71 runs: 2 to 4 s each on 4 vCPUs, summing to 2.6 min.", "Its runs, timed or not, include those on the perfect crystal, and the semilocal search for the defect's structures."]}}